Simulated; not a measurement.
{"formula": "GaSi23", "space_group": "Pm-3n", "property": "surface energy and work function", "of": {"face": "(1 0 0)", "terminations": ["Ga (out of GaSi6), with 2 Si at 1.19 Å beneath it as cut", "6 Si (out of GaSi6), with 2 Si at 1.19 Å beneath it as cut"]}, "method": {"name": "r²SCAN on a slab", "program": "dft", "known_error": "In our r²SCAN tests, work functions were 0.2 eV too low on average and up to 0.7 (37 faces of 16 crystals), and five elements' mean surface energies within 21% of measurement; compounds' are untested."}, "notes": ["The surface stress is rough: in our test on one face of a metal, it went from 0.8 to 1.9 N/m with the mesh and the thickness.", "The cut shares one plane's atoms unevenly between the two sides, and a face that ends in a whole plane can have very different values.", "The cut breaks 7.7 Si–Si (2.36 to 2.39 Å) bonds per nm², for the two new faces together.", "The slab's two sides differ, so its energy and stress are their means, and any pair of numbers is in the order of the terminations.", "The slab is bare and stoichiometric. A learned potential (PET-OMat) chose its cut and starting positions, from which r²SCAN relaxed it, with its middle held. A reconstruction may have been missed, and no other thickness was tried."], "structure": {"cell": {"a": 10.19}, "sites": [["Ga", "2a", 0, 0, 0], ["Si", "6c", 0.25, 0, 0.5], ["Si", "16i", 0.1833, 0.1833, 0.1833], ["Si", "24k", 0, 0.3081, 0.1171]], "relaxed_in": "r²SCAN", "starting_structure": "a calculated one from the Alexandria database", "slab": {"atoms": 48, "thickness_A": 10.2, "surface_cell": {"a": 10.19, "b": 10.19, "gamma": 90.0}}}, "values": {"mean_surface_energy_J_per_m2": 1.19, "work_function_eV": [4.62, 4.8], "mean_tensile_surface_stress_averaged_over_directions_N_per_m": -0.8, "outer_atoms_move_out_from_slab_middle_A": [{"Ga": -0.29}, {"Si": {"least": -0.51, "greatest": 0.28}}]}, "ground_state": {"method": "r²SCAN", "program": "dft", "energy_above_hull_meV_per_atom": 132, "magnetic_order": "none"}, "notes_on_the_results": {"notes": ["Another cut of this face gives 1.19 J/m², as the mean of its two sides.", "The remaining notes are on the crystal's structure and ground state.", "The ground state's Fermi level lies about 0.3 eV above a gap of about 0.9 eV, with 2 electrons between them for every 48 atoms."]}, "run_times": {"this_property": ["The learned potential PET-OMat, first guess at the structure, which DFT may not use (48 atoms): 8 s on 4 vCPUs (Intel Xeon).", "The learned potential PET-OMat, screening and relaxations of candidate slabs, 4 runs: from 1.7 min (at most 112 atoms, 1 face) to 8.5 min (at most 200 atoms, 4 faces) on 16 vCPUs, summing to 16 min.", "r²SCAN relaxation in a fixed cell, 5 runs (cell with vacuum): from 45 s (48 atoms, 16 k-points, 6 steps) to 1.9 min (96 atoms, 12 k-points, 10 steps) on 16 vCPUs (AMD EPYC), summing to 6.1 min.", "r²SCAN single point, 5 runs: from 37 s (48 atoms, 36 k-points, cell with vacuum) to 93 s (96 atoms, 24 k-points, cell with vacuum) on 16 vCPUs (AMD EPYC), summing to 5.7 min.", "r²SCAN single point, 3 runs (48 atoms): from 52 s (192 k-points) to 2.1 min (252 k-points) on 4 vCPUs, summing to 4.6 min.", "Together these used 7.8 vCPU-hours.", "These runs were for 5 cuts of its faces together."]}}